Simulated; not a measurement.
{"formula": "HfZr2", "space_group": "Pnma", "property": "plasma frequency and Fermi velocity", "method": {"name": "r²SCAN", "program": "The DFT code and BoltzTraP2 26.3.1", "known_error": "In our tests on 28 metals, its plasma frequencies missed the measured ones by 13% in the median and were mostly too high, most of all in the magnets Fe and FeSn, at 1.7 and 2.6 times the measured."}, "notes": ["BoltzTraP2 interpolated the bands from 6110 irreducible k-points. The sums over the Fermi surface are at 300 K, without spin–orbit coupling. The plasma frequency is Drude's, unscreened. All electrons are taken to have one mean free path λ, which isn't calculated. Correlations that make electrons heavier are left out."], "values": {"plasma_frequency_eV": 3.75, "rms_fermi_velocity_1e5_m_per_s": 4.24, "resistivity_times_mean_free_path_1e-16_ohm_m2": 15.7, "lowest_plasma_frequency_eV": 3.43, "highest_plasma_frequency_eV": 4.08, "resistivity_times_mean_free_path_along_best_axis_1e-16_ohm_m2": 12.0, "resistivity_times_mean_free_path_along_worst_axis_1e-16_ohm_m2": 19.6}, "structure": {"cell": {"a": 5.602, "b": 5.114, "c": 9.683}, "sites": [["Hf", "4c", 0.1701, 0.25, 0.1681], ["Zr", "4c", 0.1606, 0.25, 0.8331], ["Zr", "4c", 0.1679, 0.25, 0.4985]], "relaxed_in": "r²SCAN", "starting_structure": "a calculated one from the Alexandria database"}, "ground_state": {"method": "r²SCAN", "program": "dft", "energy_above_hull_meV_per_atom": 40, "magnetic_order": "none"}, "notes_on_the_results": {"notes": ["The plasma frequency is 4.08 eV along b, 3.72 along a and 3.43 along c, with a root mean square of 3.75. On their own k-mesh, these sums have 0.69 states per eV and atom at the Fermi level.", "The resistivity times λ is 12.0 × 10⁻¹⁶ Ω m² along b, 17.4 along a and 19.6 along c, with a harmonic mean of 15.7.", "The remaining notes are on the crystal's structure and ground state.", "The crystal lies 40 meV per atom above another structure of this formula, one from OQMD in space group P6/mmm."]}, "run_times": {"this_property": ["r²SCAN single point with band energies, 16 runs (12 atoms, 180 k-points): from 13 s (bands at 60 k-points) to 1.8 min (bands at 1,222 k-points) on 16 vCPUs, summing to 15 min.", "BoltzTraP2, band interpolation and Boltzmann transport, 5 runs (12 atoms, 12 bands): from 4 s (60 irreducible k-points) to 49 s (2,268 irreducible k-points) on 4 vCPUs (AMD EPYC), summing to 73 s.", "BoltzTraP2, band interpolation and Boltzmann transport (12 atoms, 12 bands, 6,110 irreducible k-points): 2.7 min on 32 vCPUs (AMD EPYC).", "Together these used 5.5 vCPU-hours."]}}